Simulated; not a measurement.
{"formula": "La14MgIn", "space_group": "P4/mmm", "property": "magnetic ground state among collinear orders", "method": {"name": "r²SCAN", "program": "dft", "known_error": "On metals with no moment on V to Ni or in an f shell in our tests, it told rightly whether a magnet has a net moment or is an antiferromagnet in 4 of 7, gave moments to 7 of 18 that have no magnetic order, and made weak magnets' moments several times too large. Its competing phases and elements may have used any of our builds. Put on one zero, their energies agreed within 0.13 meV per atom in nine of ten, but about one magnetic run in fifty ended in another state."}, "notes": ["The moments are spins alone, and a site's is that within a sphere whose radius is about 0.4 of its atom's shortest bond.", "A label such as La3 counts that element's sites, in the structure's order."], "caution": "Some of these results are doubtful; see the notes after them.", "values": {"magnetic_order": "antiferromagnetic", "kind_of_order_is_decided_in_this_method": true, "net_moment_μB_per_formula_unit": 0.0, "site_moments_μB": {"La3": [0.41, -0.41], "La5": [0.2, -0.2], "Mg": [0.09, -0.09], "In": [0.05, -0.05]}, "list_of_orders": [{"order": "the ground state's order (spins opposed in all of the La3–La5 pairs at 3.64 Å and none of the La3–La3 pairs at 5.15 Å)", "energy_meV_per_magnetic_atom": -49}, {"order": "spins opposed in all of the La3–La3 pairs at 5.15 Å (0.4 μB on only 1/5 of the La)", "energy_meV_per_magnetic_atom": -39}, {"order": "no moments", "energy_meV_per_magnetic_atom": 0}]}, "structure": {"cell": {"a": 7.4, "c": 10.388}, "sites": [["La", "1a", 0, 0, 0], ["La", "1c", 0.5, 0.5, 0], ["La", "2e", 0, 0.5, 0.5], ["La", "2f", 0, 0.5, 0], ["La", "8r", 0.2515, 0.2515, 0.256], ["Mg", "1b", 0, 0, 0.5], ["In", "1d", 0.5, 0.5, 0.5]], "relaxed_in": "r²SCAN", "starting_structure": "a calculated one from the Alexandria database"}, "ground_state": {"method": "r²SCAN", "program": "dft", "energy_above_hull_meV_per_atom": 21}, "notes_on_the_results": {"notes": ["By their coarse meshes of k-points, the list's energies can be several meV off.", "Spins are parallel out to 7.40 Å, and opposed in all of the La3–La3 pairs at 10.39 Å and in none at 10.47 Å. That leaves out the La atoms with smaller moments. The spins form alternating (001) layers, 10.4 Å apart. Only some starts reach its moments, and DFT often gives such a metal moments that the real one lacks, so this one's may not be real.", "This is the lowest state found from 11 collinear starts. The list's distances and energies, per magnetic atom, are from rougher runs with fewer k-points, on the structure relaxed from parallel spins. With the two compared states relaxed and with the full k-points, this state lies 75 meV per magnetic atom below the state without moments. The atoms that count as magnetic here are 1/7 of the La."]}}